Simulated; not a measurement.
{"formula": "SiO2", "space_group": "P6_222", "property": "second-order optical susceptibility", "method": {"name": "the symmetry of the structure as r²SCAN relaxed it, within 0.03 Å", "program": "dft", "known_error": "It is exact for that structure, but the relaxation can lose a weak distortion, and can't find one that the starting structure's symmetry forbids."}, "notes": ["It is zero at low frequency, since the point group allows only d₁₄ = −d₂₅, which Kleinman's symmetry forbids there. At higher frequencies d₁₄ needn't be zero.", "The remaining notes are on the crystal's structure and ground state.", "A real form can lie above another if it is made at high pressure or temperature. DFT can also misrank two forms, as r²SCAN puts rutile above anatase, and hcp Co above bcc.", "The gap in r²SCAN is typically 20 to 30% too narrow, by our tests."], "caution": "Some of these results are doubtful; see the notes after them.", "structure": {"cell": {"a": 5.06, "c": 5.54}, "sites": [["Si", "3c", 0.5, 0, 0], ["O", "6j", 0.2083, 0.4166, 0.5]], "relaxed_in": "r²SCAN", "starting_structure": "a measured one from the Crystallography Open Database"}, "values": {"powder_d_pm_per_V": 0.0, "largest_d_with_pump_and_harmonic_polarised_alike_pm_per_V": 0.0}, "ground_state": {"method": "r²SCAN", "program": "dft", "energy_above_hull_meV_per_atom": 10, "magnetic_order": "none"}, "notes_on_the_results": {"notes": ["A vibration at Γ is imaginary, at 73i cm⁻¹, so in r²SCAN the crystal would distort, unless zero-point motion or heat holds it. The values are for the structure as it stands.", "The remaining notes are on the crystal's structure and ground state.", "The crystal lies 10 meV per atom above another structure of this formula, a measured one (COD 9005017) in space group P3_221."]}}